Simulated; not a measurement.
{"formula": "Cs2NaYbBr6", "space_group": "Fm-3m", "property": "refractive index and optical absorption", "method": {"name": "r²SCAN+rVV10 by independent particles, moved to HSE06's gap, without excitons, local fields, phonons or spin–orbit coupling", "program": "dft", "known_error": "We have no test on compounds of ytterbium, and in our tests on 54 other crystals with direct gaps over 1.2 eV, it missed the refractive index measured below the gap by 3% on average."}, "notes": ["Spin–orbit coupling, which is left out, splits a partly filled f shell, and may change the gap and this spectrum markedly.", "The onsets share the error of HSE06's gap. We have no test on such magnets, and in our tests on 44 magnetic insulators of 3d metals HSE06 missed the measured gap by 0.7 eV on average.", "The remaining notes are on the crystal's structure and ground state.", "r²SCAN binds trivalent Yb too weakly, by about 0.6 eV for each Yb atom beyond its usual error, and divalent YbCl₂ by 0.4, in our tests against measurement. It also puts Yb's filled 4f levels too high, which narrows the gap of a compound of divalent Yb or closes it.", "Beside the open 4f shell of trivalent Ce, Eu or Yb, the gap in r²SCAN+rVV10 usually opens at the 4f levels, and was 4 to 8 times too narrow in our tests on five oxides.", "r²SCAN+rVV10 can choose the wrong magnetic order, or give one to a crystal that really has none."], "caution": "Some of these results are doubtful; see the notes after them.", "structure": {"cell": {"a": 11.147}, "sites": [["Cs", "8c", 0.25, 0.25, 0.25], ["Na", "4a", 0, 0, 0], ["Yb", "4b", 0.5, 0.5, 0.5], ["Br", "24e", 0.2546, 0, 0]], "relaxed_in": "r²SCAN+rVV10", "starting_structure": "a guess, made by putting other elements into another crystal's structure, and relaxing or resizing it with learned potentials"}, "values": {"refractive_index_at_long_wavelengths": 1.74, "electronic_permittivity": 3.03, "refractive_index_at_589_nm": 1.81, "abbe_number": null, "onset_of_direct_absorption_at_1_per_μm_eV": 2.64, "onset_above_band_gap_eV": 0.01, "onset_of_direct_absorption_at_10_per_μm_eV": 2.88, "direct_absorption_at_589_nm_per_μm": 0, "efficiency_of_an_ideal_solar_cell_0.5_μm_thick_by_direct_absorption_percent": 9.6}, "ground_state": {"method": "r²SCAN+rVV10", "program": "dft", "energy_above_hull_meV_per_atom": 0, "magnetic_order": "antiferromagnetic"}, "notes_on_the_results": {"notes": ["The shift to HSE06's gap, of 2.29 eV, is probably set by d or f levels. It would then be false for the other transitions, and this spectrum far from the real one.", "Every transition is moved up by 2.29 eV, which makes the least direct gap 2.63 eV, as in HSE06. That is also its band gap.", "The transition across r²SCAN+rVV10's least direct gap is forbidden or nearly so: its Kane energy 2|p|²/m is under 0.01 eV. No transition at that point up to 3.0 eV higher has a mean Kane energy of 1 eV.", "Some polarisation reaches 1 per μm at 2.63 eV, and at 2.76 eV all of them do, a spread of 0.13 eV.", "Up to 10 eV, the mean ε₂, smoothed by 0.1 eV, has peaks of 1.4 at 3.1 eV, 0.52 at 4.1 eV, 0.18 at 5.4 eV and 4.3 at 8.3 eV.", "The mean index rises by 0.1340 from 656 to 486 nm, for an Abbe number of 6.1, which doesn't count, since the crystal absorbs at or near those wavelengths.", "The mean indices, the absorption, its onsets and the efficiency are from n and k averaged over the three principal polarisations, whose permittivities are the eigenvalues of the complex tensor. The electronic permittivity is the mean of those eigenvalues in the static limit, and so needn't be the mean index squared.", "Sunlight (AM1.5G) offers 4.7 mA/cm² above the band gap of 2.63 eV, of which a film 500 nm thick on a mirror, with no reflection at its front, absorbs 4.5. With only the radiative loss of a perfect absorber with that gap, a film's efficiency would be 9.6%. That is as uncertain as the absorption near the edge.", "The shift exceeds the gap that it corrects, so the strength of the absorption near the edge is uncertain. Where that absorption is strong, the index is uncertain too, even at long wavelengths. A first run for the transitions at the least direct gap, which isn't listed, settled in another electronic state. It was repeated from the ground state's saved density, and its time includes finding that density again. That density is from an SCF without the optical output, with a smearing of 0.05 eV, starting moments of up to 0.81 μB (the ground state's reach 0.81) and the setting mixing: {negative_modes: turned}. The listed iterations are the optical run's alone. In a magnet one shift for all transitions is crude, and those within an ion's own shell, which colour many such crystals, are missing. Its magnetic order, with its orbitals, has less symmetry than the given structure, and so adds to any difference between polarisations. Domains, or warmth, would average that part out. r²SCAN+rVV10 misplaces the f levels of Yb, so the transitions from or to them are unreliable.", "The order of its spins splits polarisations that the given structure makes alike, so the spread of the onsets is unsure, and the birefringence may owe something to that order.", "The remaining notes are on the crystal's structure and ground state.", "A distortion to a lower symmetry strains the crystal by up to 0.9%, which is averaged out in the structure that is given."]}, "run_times": {"this_property": ["HSE06 single point with band energies (20 atoms, 16 k-points, bands at 3 k-points, spin-polarised): 9.2 min on 16 vCPUs (Intel Xeon).", "r²SCAN+rVV10 single point with independent-particle optics, stopped by an error (20 atoms, 64 k-points, 128 empty bands, spin-polarised): 67 s on 16 vCPUs (Intel Xeon).", "r²SCAN+rVV10 single point with independent-particle optics, 2 runs (20 atoms, 64 k-points, spin-polarised): 63 s (1 k-point for the optics, 37 empty bands) and 16 min (128 empty bands, k·p interpolation between the k-points) on 16 vCPUs (Intel Xeon).", "Together these used 7.3 vCPU-hours."]}}